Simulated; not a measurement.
{"formula": "BaTaS3", "space_group": "P6_3/mmc", "property": "optical response and colour of a metal", "method": {"name": "r²SCAN", "program": "dft", "known_error": "In our tests on 21 metals, its reflectance near 633 nm missed the measured one by 4 percentage points in the median, but by 19 to 28 in copper, TiN and AuAl₂, and in an earlier test by 38 in VN."}, "notes": ["The spectrum is that of independent particles, without local fields or spin–orbit coupling. The free electrons' damping isn't calculated, but taken as 0.1 eV. The transitions between bands are smeared by 0.1 eV, and their lifetimes, which would smooth peaks and dips, are left out.", "A reflectance is a flat surface's at normal incidence, and the colour is that of its mirror reflection in daylight. They and ε are means over polarisations. The film is free-standing and has that mean ε, and the sunlight is AM1.5G. The sphere is far smaller than the wavelength, and a value for a range is a mean over photon energy.", "The lowest plasmon is taken as the first energy at which ε₁ rises through zero with an ε₂ under 2, or under 5 if that zero is sharp. The strongest peak of energy loss can lie far higher."], "structure": {"cell": {"a": 6.924, "c": 5.7}, "sites": [["Ba", "2c", "1/3", "2/3", 0.25], ["Ta", "2a", 0, 0, 0], ["S", "6h", 0.8305, 0.661, 0.25]], "relaxed_in": "r²SCAN", "starting_structure": "a measured one from the Crystallography Open Database"}, "values": {"unscreened_plasma_energy_of_free_electrons_eV": 2.45, "least_unscreened_plasma_energy_over_polarisations_eV": 1.4, "polarisation_of_plasmon_and_onset": "along c", "lowest_plasmon_eV": 1.45, "interband_onset_eV": null, "width_of_clear_window_above_plasmon_eV": 0.9, "reflectance_percent": {"450 nm": 31, "550 nm": 29, "633 nm": 23, "650 nm": 22}, "permittivity_at_633_nm": {"ε1": 8.2, "ε2": 1.1}, "interband_ε2": {"0.5 eV": 11, "0.75 eV": 5.4, "1 eV": 2.6, "1.25 eV": 1.7, "1.5 eV": 1.2, "2 eV": 1.2, "3 eV": 7.4, "5 eV": 6.9}, "colour_CIELAB": {"L*": 60, "a*": -6, "b*": -4, "C*": 7}, "sunlight_absorbed_by_an_opaque_piece_percent": 71, "daylight_through_a_10_nm_film_percent": 61, "width_of_hyperbolic_range_eV": 0.48, "absorption_of_a_small_sphere_in_water_um2_per_um3": {"400 to 700 nm": 8.0, "700 to 1350 nm": 8.7}, "mean_interband_ε2_from_800_to_2500_nm": 3.9}, "ground_state": {"method": "r²SCAN", "program": "dft", "energy_above_hull_meV_per_atom": 14, "magnetic_order": "none"}, "notes_on_the_results": {"notes": ["The free electrons' plasma energy is 2.45 eV (1.4 across c and 3.8 along c). The plasmon is given for light polarised along c, where the crystal conducts best. With the transitions between bands, the lowest plasmon lies at 1.45 eV, where that polarisation's ε₁ rises through zero and ε₂, with the free electrons' part, is 1.0. By axis, the lowest plasmons are: none under 8 eV (a zero at 0.61 eV is too damped) across c and 1.45 eV along c.", "Up to 8 eV, the mean ε₂ of the transitions between bands has local peaks of 7.8 at 2.9 eV, 8.1 at 5.3 eV and 7.9 at 7.0 eV. For light polarised along c, the ε₂ of the transitions between bands is already over 1 at 0.3 eV, the lowest energy that is looked at, so no onset is given. But it falls under 1 higher up. Counting only energies below 5 eV, it stays there longest from 1.24 eV, and that stretch ends at 2.35 eV. It stays under 1 from the plasmon up to 2.35 eV, which is a clear window of 0.90 eV.", "At 633 nm, by axis, ε is 9.6 + 1.4i across c and 5.4 + 0.35i along c. Depending on the polarisation, it reflects 27% across c and 16% along c, a contrast of 11 points.", "Between 0.5 and 5 eV, a small sphere of it in water absorbs with its most prominent peak at 1.25 eV, where its cross-section for each volume is 29 μm² per μm³ and ε is −3.4 + 1.7i for the polarisation that absorbs most. The sphere's plasmon needs ε₁ near −3.5 and a small ε₂.", "From 0.88 eV to 1.36 eV the crystal is hyperbolic: ε₁ is negative for one polarisation and positive for another, and in both larger in size than ε₂. The loss matters least at 1.18 eV, where ε is 5.3 + 2.2i across c and −4.9 + 2.1i along c. Its lower end is set by the positive ε₁, where ε is 3.6 + 3.6i across c. Its upper end is set by the negative ε₁, where ε is −1.2 + 1.2i along c."]}, "run_times": {"this_property": ["r²SCAN single point with independent-particle optics (10 atoms, 392 k-points, 87 empty bands): 37 min on 4 vCPUs (AMD EPYC)."]}}